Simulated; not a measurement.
{"formula": "Sr2NiF7", "space_group": "P2_1/c", "property": "orbital make-up of the electronic states", "method": {"name": "r²SCAN+U (U = 2.4 eV on Ni), with Löwdin's projections of the states", "program": "our DFT code", "known_error": "In our tests on eleven compounds of Cr to Ni, VASP's U, which acts on other orbitals than our DFT code's, gave the d states 1 to 9 points more of the valence edge, in one made the lowest empty state another band's, and moved the d states' centre up by up to 0.4 eV and the anion's p down by up to 0.6 in the five where those were compared, while another choice of orbitals often changes a share by 10 to 60% of itself."}, "notes": ["Our DFT code projects the states on free atoms' orbitals, made orthogonal by Löwdin's method, and our own script averages over energy, so counts and shares are approximate.", "A shell's centre is the mean energy of the middle 80% of its filled states, over all its element's atoms, and its marks are the means around their 10% and 90% points. Its count includes its share of the bonds, so a formally empty shell has one too.", "What a shell has below the lowest energy that is counted, as in the 2s bands of N, O and F, is left out, so its count can be short.", "Energies are from the valence-band top, and states are counted down to −12 eV. A shell may have gaps between its marks, so its centre is a mean and needn't be a level. Weight in a distant band can pull a mark far out, and the centre too.", "The U lowers the filled states of the shell that it acts on and raises the empty ones, so these figures depend on its size.", "The shares of the highest filled and the lowest empty state are means over any states that are degenerate with them. Those within 0.3 eV can differ, since a flatter band nearby can outweigh that state.", "The rest of the states lies in shells that aren't named, such as most elements' outer s, or in no orbital, as between the atoms. Most metals' empty p shells aren't projected on, so their neighbours' counts and shares take in part of that weight.", "The empty d shell of Sr is projected on for the shares, and not for the counts.", "The d shell of Sr is wide enough to take in part of the neighbours' states, so its weight in the filled states can be too high.", "The remaining notes are on the crystal's structure and ground state.", "In our tests on five chlorides and bromides, the gap in r²SCAN with a U was up to 1.5 eV too narrow. We have tested no fluoride, whose gap may be several eV too narrow.", "r²SCAN+U can choose the wrong magnetic order, or give one to a crystal that really has none."], "caution": "The crystal's structure or ground state is in some doubt; see the notes after the results.", "values": {"filled_shells": {"Ni 3d": {"electrons_per_atom": 7.9, "centre_eV": -3.19, "lower_mark_eV": -5.2, "upper_mark_eV": -0.9}, "F 2p": {"electrons_per_atom": 5.7, "centre_eV": -2.35, "lower_mark_eV": -4.5, "upper_mark_eV": -1.0}}, "shares_within_0.3_eV_of_the_valence_band_top_percent": {"F 2p": 65, "Ni 3d": 32, "Sr 4d": 1, "the rest": 2}, "shares_within_0.3_eV_of_the_conduction_band_bottom_percent": {"Ni 3d": 53, "F 2p": 44, "Sr 4d": 1, "the rest": 2}, "shares_of_the_highest_filled_state_percent": {"F 2p": 67, "Ni 3d": 31, "the rest": 1}, "shares_of_the_lowest_empty_state_percent": {"Ni 3d": 53, "F 2p": 43, "Sr 4d": 1, "the rest": 3}, "other_spins_edge_below_the_valence_band_top_eV": 0.58, "other_spins_edge_above_the_conduction_band_bottom_eV": 1.48, "top_and_bottom_have_opposite_spins": false}, "structure": {"cell": {"a": 5.413, "b": 10.759, "c": 9.25, "beta": 92.78}, "sites": [["Sr", "4e", 0.2359, 0.0643, 0.1385], ["Sr", "4e", 0.2277, 0.6699, 0.0317], ["Ni", "4e", 0.2995, 0.1362, 0.7062], ["F", "4e", 0.0585, 0.2441, 0.7567], ["F", "4e", 0.0394, 0.4928, 0.1627], ["F", "4e", 0.1326, 0.6189, 0.5022], ["F", "4e", 0.2537, 0.1919, 0.5237], ["F", "4e", 0.3744, 0.0807, 0.8858], ["F", "4e", 0.4682, 0.5281, 0.858], ["F", "4e", 0.4524, 0.7271, 0.2678]], "relaxed_in": "r²SCAN+U (U = 2.4 eV on Ni)", "starting_structure": "a guess, made by putting other elements into another crystal's structure, and relaxing or resizing it with learned potentials"}, "ground_state": {"method": "r²SCAN+U", "program": "our DFT code", "energy_above_hull_meV_per_atom": 1, "magnetic_order": "ferromagnetic", "kind_of_order_is_decided_in_this_method": false}, "notes_on_the_results": {"notes": ["The remaining notes are on the crystal's structure and ground state.", "The crystal's relaxation moved far from the starting structure.", "The magnetic order is undecided, since the lowest states are too close to rank with confidence.", "The electrons with a U may settle in several states, and this is the lowest that a search found in this cell."]}, "run_times": {"this_property": ["Our DFT code, r²SCAN+U single point with density of states, 2 runs (40 atoms, 45 k-points, 360-point k-mesh for the density of states, spin-polarised): 4.4 to 6.1 min each on 16 vCPUs (AMD EPYC).", "Of these, the runs added for the analysis of the shells (methods run: r²SCAN+U) used 70 vCPU-minutes.", "Of these, the runs added for the analysis of the band edges (methods run: r²SCAN+U) used 98 vCPU-minutes.", "A calculation may also rest on runs that weren't added for it."]}}